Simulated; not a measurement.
{"formula": "Hf2TiCu", "space_group": "P4/mmm", "property": "optical response and colour of a metal", "method": {"name": "r²SCAN", "program": "dft", "known_error": "In our tests on 21 metals, its reflectance near 633 nm missed the measured one by 4 percentage points in the median, but by 19 to 28 in copper, TiN and AuAl₂, and in an earlier test by 38 in VN."}, "notes": ["The spectrum is that of independent particles, without local fields or spin–orbit coupling. The free electrons' damping isn't calculated, but taken as 0.1 eV. The transitions between bands are smeared by 0.1 eV, and their lifetimes, which would smooth peaks and dips, are left out.", "A reflectance is a flat surface's at normal incidence, and the colour is that of its mirror reflection in daylight. They and ε are means over polarisations. The film is free-standing and has that mean ε, and the sunlight is AM1.5G. The sphere is far smaller than the wavelength, and a value for a range is a mean over photon energy.", "r²SCAN puts the filled d bands of Cu too high, so any transitions from them begin too low, in a true metal by some tenths of an eV.", "The lowest plasmon is taken as the first energy at which ε₁ rises through zero with an ε₂ under 2, or under 5 if that zero is sharp. The strongest peak of energy loss can lie far higher. Over 8 eV ε₁ often grazes zero, so the plasmon can be many eV wide, and another zero could have counted. Its energy hasn't been tested against measurement."], "values": {"unscreened_plasma_energy_of_free_electrons_eV": 3.36, "least_unscreened_plasma_energy_over_polarisations_eV": 2.79, "polarisation_of_plasmon_and_onset": "across c", "lowest_plasmon_eV": 17.45, "interband_onset_eV": null, "reflectance_percent": {"450 nm": 51, "550 nm": 63, "633 nm": 66, "650 nm": 66}, "permittivity_at_633_nm": {"ε1": -10, "ε2": 24}, "interband_ε2": {"0.5 eV": 68, "0.75 eV": 46, "1 eV": 44, "1.25 eV": 39, "1.5 eV": 39, "2 eV": 23, "3 eV": 12, "5 eV": 8.9}, "plasmonic_quality_−ε1/ε2_at_633_nm": 0.43, "colour_CIELAB": {"L*": 83, "a*": 1, "b*": 10, "C*": 10}, "sunlight_absorbed_by_an_opaque_piece_percent": 38, "daylight_through_a_10_nm_film_percent": 24, "width_of_hyperbolic_range_eV": 0.0, "absorption_of_a_small_sphere_in_water_um2_per_um3": {"400 to 700 nm": 17, "700 to 1350 nm": 3.6}, "mean_interband_ε2_from_800_to_2500_nm": 44}, "structure": {"cell": {"a": 3.077, "c": 7.685}, "sites": [["Hf", "2g", 0, 0, 0.2672], ["Ti", "1c", 0.5, 0.5, 0], ["Cu", "1d", 0.5, 0.5, 0.5]], "relaxed_in": "r²SCAN", "starting_structure": "a calculated one from the Alexandria database"}, "ground_state": {"method": "r²SCAN", "program": "dft", "energy_above_hull_meV_per_atom": 58, "magnetic_order": "none"}, "notes_on_the_results": {"notes": ["The free electrons' plasma energy is 3.36 eV (3.6 across c and 2.8 along c). The plasmon is given for light polarised across c, where the crystal conducts best. That polarisation's ε₁ first rises through zero at 0.85 eV, but with an ε₂ of 44 that is too damped to count as a plasmon. The lowest zero that is sharp, or has little loss, is the plasmon at 17.45 eV.", "For light polarised across c, the ε₂ of the transitions between bands is already over 1 at 0.3 eV, the lowest energy that is looked at, so no onset is given. A clear window, in which it stays under 1 just above the plasmon, is looked for only where the plasmon lies under 5 eV.", "The absorption of a small sphere of it in water has no strong, clear peak between 0.5 and 5 eV, but rises to 59 μm² per μm³ by 5 eV. The sphere's plasmon needs ε₁ near −3.5 and a small ε₂.", "From 3.24 eV to 4.18 eV, ε₁ is negative for one polarisation and positive for another, and that is the widest of several such stretches. But to count as hyperbolic it has to be larger in size than ε₂ in both, and no such range is 0.05 eV wide. Within that stretch it comes nearest at 3.44 eV, where ε is 1.5 + 11i across c and −2.5 + 8.9i along c."]}, "run_times": {"this_property": ["r²SCAN single point with independent-particle optics (4 atoms, 784 k-points, 196-point k-mesh for the optics, 80 bands, k·p interpolation between the k-points): 24 s on 4 vCPUs (AMD EPYC)."]}}